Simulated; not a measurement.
{"formula": "C11H12O3", "space_group": "C2", "property": "effective masses", "method": {"name": "r²SCAN+rVV10 without spin–orbit coupling or phonons, as the bare bands' conductivity masses, averaged over each edge's carriers at 300 K", "program": "The DFT code and BoltzTraP2 26.3.1"}, "notes": ["A carrier's mass is the harmonic mean over directions.", "The distance to the next band is the least at one k-point, among the states within 0.1 eV of the edge.", "A density-of-states mass gives the effective density of states at 300 K, and can lie under the conductivity mass where a band isn't parabolic.", "Values are capped at 50 mₑ. A heavier mass is only rough, and the interpolation's noise can make it far too light.", "Coordinates of k are in the reciprocal axes of the conventional cell.", "The remaining notes are on the crystal's structure and ground state.", "In a crystal of molecules, the gap in r²SCAN+rVV10 was typically 35 to 45% narrower than by G₀W₀ in our tests."], "caution": "Some of these results are doubtful; see the notes after them.", "structure": {"cell": {"a": 31.974, "b": 3.731, "c": 7.378, "beta": 98.33}, "sites": [["C", "4c", 0.0378, -0.0006, 0.3429], ["C", "4c", 0.0575, 0.5, 0.8642], ["C", "4c", 0.0868, 0.2506, 0.1642], ["C", "4c", 0.0944, 0.4154, -0.0017], ["C", "4c", 0.1201, 0.1832, 0.3038], ["C", "4c", 0.1362, 0.4964, 0.9739], ["C", "4c", 0.1448, 0.6828, 0.8026], ["C", "4c", 0.1615, 0.2584, 0.2807], ["C", "4c", 0.1698, 0.4109, 0.1135], ["C", "4c", 0.1957, 0.1586, 0.4323], ["C", "4c", 0.2133, 0.4599, 0.0769], ["H", "4c", 0.0044, 0.9309, 0.3196], ["H", "4c", 0.0269, 0.4791, 0.9164], ["H", "4c", 0.0443, 0.1882, 0.4565], ["H", "4c", 0.0566, 0.7582, 0.3739], ["H", "4c", 0.1141, 0.0574, 0.4296], ["H", "4c", 0.1197, 0.8734, 0.7571], ["H", "4c", 0.1447, 0.4916, 0.6899], ["H", "4c", 0.175, 0.8222, 0.822], ["H", "4c", 0.1827, 0.0099, 0.5381], ["H", "4c", 0.2121, 0.3944, 0.4947], ["H", "4c", 0.217, 0.4892, 0.9318], ["H", "4c", 0.2199, -0.0039, 0.3818], ["O", "4c", 0.0467, 0.1589, 0.1754], ["O", "4c", 0.058, 0.5904, 0.7049], ["O", "4c", 0.2449, 0.4605, 0.1925]], "relaxed_in": "r²SCAN+rVV10", "starting_structure": "a measured one from the Crystallography Open Database"}, "values": {"electron_mass_mₑ": 7.9, "electron_masses_by_direction_mₑ": {"along b": 3.2, "at 20° from the normal to the ab plane": 22, "at 8° from [10−1]": 39}, "electron_density_of_states_mass_mₑ": 7.3, "effective_density_of_conduction_states_at_300_K_per_cm3": 4.9e+20, "conduction_bottom_at": "zone-boundary point k = (0.5, 0.5, −0.5)", "distance_to_the_next_conduction_band_eV": 0.01, "hole_mass_mₑ": 8.5, "hole_masses_by_direction_mₑ": {"along b": 4.6, "along c": 7.8, "normal to the bc plane": "over 50"}, "hole_density_of_states_mass_mₑ": 5.2, "effective_density_of_valence_states_at_300_K_per_cm3": 3e+20, "valence_top_at": "zone-boundary point k = (1, 0, 0)", "distance_to_the_next_valence_band_eV": 0.31}, "ground_state": {"method": "r²SCAN+rVV10", "program": "dft", "energy_above_hull_meV_per_atom": 213, "magnetic_order": "none"}, "notes_on_the_results": {"notes": ["Holes, whose edge lies at the zone-boundary point k = (1, 0, 0): 4.60 mₑ along b, 7.77 along c and 160 normal to the bc plane, with a harmonic mean of 8.51. Their density-of-states mass, with all bands and valleys, is 5.22 mₑ. At the edge's own wavevector, the next band lies 0.46 eV lower. Among the states within 0.1 eV of the edge, that vertical distance falls to about 0.31 eV.", "HSE06 puts the valence top at zone-boundary point k = (0, 0, 0.5), so the holes' masses may differ from these.", "The remaining notes are on the crystal's structure and ground state.", "Its volume ends 9% smaller than in the measured structure from which it began. The calculation leaves out thermal and zero-point expansion."], "on_the_method": {"known_error": "We have no test on crystals of molecules or on bands as narrow as its electrons' and holes', whose masses depend strongly on the functional, and whose real carriers often hop as small polarons."}}, "run_times": {"this_property": ["r²SCAN+rVV10 single point with band energies, 5 runs (52 atoms, 36 k-points): from 14 s (bands at 1 k-point) to 96 s (bands at 320 k-points) on 16 vCPUs, summing to 3.3 min.", "BoltzTraP2, band interpolation and Boltzmann transport (52 atoms, 7 bands, 156 irreducible k-points): 3 s on 4 vCPUs (Intel Xeon).", "Together these used 53 vCPU-minutes."]}}